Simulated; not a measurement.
{"formula": "MnAu8Zn5", "space_group": "I-4", "property": "Bader charges", "method": {"name": "r²SCAN, with Bader's analysis of the density", "program": "our DFT code", "known_error": "In our tests on over 100 crystals, our DFT code's and VASP's mean charges of an element differed by 0.01 e in the median, and by about 0.3 e at most, in perchlorates, where our DFT code's match a calculation with all the electrons."}, "notes": ["Sites are numbered by element in the order of the structure's list, and are given only where an element's atoms differ by 0.05 e or more.", "A Bader charge is not an oxidation state: in a salt it's usually smaller, and in an alloy it also counts how the atoms share the space.", "Our own script averages the atoms' charges, and gives any maximum of the density on a bond between two like atoms of a non-metal or metalloid to those atoms.", "Electrons between the atoms, as in an electride, count as an atom's unless the density has a maximum there.", "The values leave out spin–orbit coupling.", "The remaining notes are on the crystal's structure and ground state.", "r²SCAN can give a metal moments that are too large, or that the real one lacks, and can choose the wrong order."], "values": {"mean_charges_e": {"Mn": 1.04, "Au": -0.52, "Zn": 0.63}, "charges_of_unlike_sites_e": {"Au1": -0.45, "Au2": -0.59}, "mean_basin_volumes_Å3": {"Mn": 11.8, "Au": 21.0, "Zn": 11.7}}, "structure": {"cell": {"a": 7.772, "c": 7.881}, "sites": [["Mn", "2a", 0, 0, 0], ["Au", "8g", 0.0705, 0.1675, 0.3154], ["Au", "8g", 0.0952, 0.3341, 0.9798], ["Zn", "2c", 0, 0.5, 0.25], ["Zn", "8g", 0.1263, 0.2743, 0.6531]], "relaxed_in": "r²SCAN", "starting_structure": "a calculated one from the Alexandria database"}, "ground_state": {"method": "r²SCAN", "program": "our DFT code", "energy_above_hull_meV_per_atom": 91, "magnetic_order": "antiferromagnetic"}, "run_times": {"this_property": ["Our DFT code, r²SCAN single point with Bader charges (28 atoms, 250 k-points, spin-polarised): 3.8 min on 16 vCPUs (Intel Xeon)."]}}